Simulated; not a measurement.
{"formula": "C30H22", "space_group": "P-1", "property": "orbital make-up of the electronic states", "method": {"name": "r²SCAN+rVV10, with Löwdin's projections of the states", "program": "our DFT code", "known_error": "In our tests on 61 crystals, our DFT code and VASP agreed within 0.05 eV on a centre and 1 point on a share nine times in ten, but another choice of orbitals often changes a share by 10 to 60% of itself, and typically moves a centre by 0.1 eV, or by 0.3 for an early metal's d and 0.7 for a metal's p."}, "notes": ["Our DFT code projects the states on free atoms' orbitals, made orthogonal by Löwdin's method, and our own script averages over energy, so counts and shares are approximate.", "A shell's centre is the mean energy of the middle 80% of its filled states, over all its element's atoms, and its marks are the means around their 10% and 90% points. Its count includes its share of the bonds, so a formally empty shell has one too.", "Energies are from the valence-band top, and states are counted down to −12 eV, or −17 for C 2p. A shell may have gaps between its marks, so its centre is a mean and needn't be a level. Weight in a distant band can pull a mark far out, and the centre too.", "The shares of the highest filled and the lowest empty state are means over any states that are degenerate with them. Those within 0.3 eV can differ, since a flatter band nearby can outweigh that state.", "The rest of the states lies in shells that aren't named, such as most elements' outer s, or in no orbital, as between the atoms.", "The remaining notes are on the crystal's structure and ground state.", "In a crystal of molecules, the gap in r²SCAN+rVV10 was typically 35 to 45% narrower than by G₀W₀ in our tests."], "values": {"filled_shells": {"C 2p": {"electrons_per_atom": 3.1, "centre_eV": -5.03, "lower_mark_eV": -11.3, "upper_mark_eV": -1.0}, "H 1s": {"electrons_per_atom": 0.7, "centre_eV": -5.69, "lower_mark_eV": -9.8, "upper_mark_eV": -3.0}}, "shares_within_0.3_eV_of_the_valence_band_top_percent": {"C 2p": 98, "the rest": 1}, "shares_within_0.3_eV_of_the_conduction_band_bottom_percent": {"C 2p": 94, "H 1s": 1, "the rest": 6}, "shares_of_the_highest_filled_state_percent": {"C 2p": 99, "the rest": 1}, "shares_of_the_lowest_empty_state_percent": {"C 2p": 93, "H 1s": 1, "the rest": 6}}, "structure": {"cell": {"a": 5.945, "b": 8.322, "c": 10.621, "alpha": 105.59, "beta": 92.02, "gamma": 93.05}, "sites": [["C", "2i", 0.0125, 0.3467, 0.3124], ["C", "2i", 0.0908, 0.2952, 0.0845], ["C", "2i", 0.1151, 0.6428, 0.9386], ["C", "2i", 0.1542, 0.2904, 0.2106], ["C", "2i", 0.151, 0.0676, 0.7122], ["C", "2i", 0.1937, 0.5897, 0.7094], ["C", "2i", 0.1952, 0.1865, 0.6448], ["C", "2i", 0.2555, 0.5848, 0.8368], ["C", "2i", 0.3225, 0.0239, 0.787], ["C", "2i", 0.3471, 0.5382, 0.6013], ["C", "2i", 0.3912, 0.6458, 0.523], ["C", "2i", 0.4119, 0.2623, 0.6495], ["C", "2i", 0.4162, 0.7843, 0.2772], ["C", "2i", 0.4583, 0.3885, 0.5769], ["C", "2i", 0.4612, 0.9016, 0.2079], ["H", "2i", -0.0172, 0.0083, 0.7061], ["H", "2i", 0.0636, 0.3431, 0.4105], ["H", "2i", 0.0607, 0.2209, 0.5873], ["H", "2i", 0.1656, 0.6382, 0.0365], ["H", "2i", 0.2007, 0.2519, 0.0046], ["H", "2i", 0.2481, 0.7244, 0.2721], ["H", "2i", 0.3146, 0.2437, 0.2306], ["H", "2i", 0.2867, 0.9321, 0.8405], ["H", "2i", 0.3136, 0.7647, 0.5448], ["H", "2i", 0.3272, 0.9335, 0.1488], ["H", "2i", 0.4159, 0.5375, 0.8561]], "relaxed_in": "r²SCAN+rVV10", "starting_structure": "a measured one from the Crystallography Open Database"}, "ground_state": {"method": "r²SCAN+rVV10", "program": "our DFT code", "energy_above_hull_meV_per_atom": 158, "magnetic_order": "none"}, "run_times": {"this_property": ["Our DFT code, r²SCAN+rVV10 single point with density of states (52 atoms, 60 k-points, 420-point k-mesh for the density of states): 95 s on 16 vCPUs (AMD EPYC)."]}}